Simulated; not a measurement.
{"formula": "Hf3Ni2Pd2As4", "space_group": "Pm", "property": "band gap", "method": {"name": "HSE06, without phonons or spin–orbit coupling, but for the values that name the coupling", "program": "dft", "known_error": "In our tests HSE06 closed several narrow gaps, of up to 0.3 eV, and an optical one of 0.75 eV. A zero can also be false where the real crystal has a lower symmetry."}, "structure": {"cell": {"a": 6.55, "b": 3.842, "c": 7.382, "beta": 90.92}, "sites": [["Hf", "1a", 0, 0, 0], ["Hf", "1a", 0.4873, 0, 0.8708], ["Hf", "1b", 0.5595, 0.5, 0.4837], ["Ni", "1a", 0.4062, 0, 0.233], ["Ni", "1b", 0.6441, 0.5, 0.1214], ["Pd", "1a", 0.8822, 0, 0.6113], ["Pd", "1b", 0.1839, 0.5, 0.7413], ["As", "1a", 0.277, 0, 0.5336], ["As", "1a", 0.7791, 0, 0.2869], ["As", "1b", 0.2746, 0.5, 0.0872], ["As", "1b", 0.7726, 0.5, 0.8185]], "relaxed_in": "r²SCAN", "starting_structure": "a calculated one from the Open Quantum Materials Database"}, "values": {"band_gap_eV": 0.0, "band_gap_with_spin_orbit_eV": 0.0}, "ground_state": {"method": "r²SCAN", "program": "dft", "energy_above_hull_meV_per_atom": 1, "band_gap_eV": 0.0, "band_gap_with_spin_orbit_eV": 0.0, "magnetic_order": "none"}, "notes_on_the_results": {"notes": ["The valence and conduction bands overlap, by at least 0.45 eV.", "When HSE06 is made self-consistent with spin–orbit coupling, any gap is still under 0.05 eV."]}, "run_times": {"this_property": ["HSE06 single point with band energies (11 atoms, 105 k-points, bands at 14 k-points): 44 s on 16 vCPUs (AMD EPYC).", "HSE06+SOC single point with band energies (11 atoms, 105 k-points, bands at 4 k-points): 13 min on 32 vCPUs (Intel Xeon).", "Together these used 6.9 vCPU-hours."]}}